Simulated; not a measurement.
{"formula": "Co3Sn2", "space_group": "Pnma", "property": "lattice thermal conductivity", "of": {"temperature_K": 300}, "method": {"name": "harmonic phonons by finite displacements in r²SCAN", "program": "Our DFT code for the forces and phonopy 4.13 for the interpolation, with our own scripts for the force constants and sums", "known_error": "In our tests of r²SCAN, 11 of 136 crystals with a measured structure had an imaginary mode, and in 7 crystals whose lowest mode was at 20i to 73i cm⁻¹, VASP's lay within 9 cm⁻¹ of it."}, "notes": ["The electrons are smeared by 0.15 eV, which weakens any anomaly that comes from the Fermi surface.", "The k-points can move a metal's low modes far: in our tests a denser mesh raised one by half in one metal, and made a large imaginary one real in another.", "Wavevectors q are in the reciprocal axes of the conventional cell.", "The values leave out spin–orbit coupling.", "The remaining notes are on the crystal's structure and ground state.", "r²SCAN puts the magnetic metals Cr, Fe and Co too low in energy beside many of their compounds, so one that has been made can seem unstable, most of all where that element is among its competing phases. r²SCAN puts grey tin, the reference for Sn, about 0.1 eV per atom too far below white tin, the metal (against the real difference in Mehl et al., arXiv:2010.07168). So a metal's formation energy can be about 0.1 eV too high for each Sn atom, as our fit to measured intermetallics also finds, with a wide scatter. That changes its energy above the hull only where elemental Sn is a competing phase.", "r²SCAN can give a metal moments that are too large, or that the real one lacks, and can choose the wrong order."], "caution": "Some of these results are doubtful; see the notes after them.", "values": {"conductivity_W_per_m_K": null}, "structure": {"cell": {"a": 7.166, "b": 5.12, "c": 8.333}, "sites": [["Co", "4c", 0.0877, 0.25, 0.1212], ["Co", "8d", 0.2239, 0.51, 0.8788], ["Sn", "4c", 0.3948, 0.25, 0.651], ["Sn", "4c", 0.4433, 0.25, 0.0969]], "relaxed_in": "r²SCAN", "starting_structure": "a calculated one from the Materials Project"}, "ground_state": {"method": "r²SCAN", "program": "our DFT code", "energy_above_hull_meV_per_atom": 96, "magnetic_order": "ferromagnetic"}, "notes_on_the_results": {"notes": ["No conductivity was calculated, since the Boltzmann equation needs every phonon to be real.", "The imaginary modes weren't calculated again with more k-points, although too few can make one where the bands are steep.", "There are imaginary modes at 4 of the 8 wavevectors that were calculated. The lowest calculated mode is 69i cm⁻¹ at q = (0, 1/2, 0). It has 59% of its kinetic energy on Sn and 41% on Co. So in r²SCAN the crystal would distort at 0 K, but that functional can invent such a mode in a magnetic metal. In our test it gave a stable ferromagnet (hcp Co) a mode of about 250i cm⁻¹ in two codes, where PBEsol has a real one at 266 cm⁻¹."]}, "run_times": {"this_property": ["Our DFT code, r²SCAN single point, 78 runs (spin-polarised): from 64 s (20 atoms, 192 k-points) to 12 min (40 atoms, 96 k-points) on 16 vCPUs (AMD EPYC), summing to 11 h.", "phonopy, phonon spectrum and thermal properties from given force constants (20 atoms): 2 s on 4 vCPUs (AMD EPYC).", "phonopy, phonon density of states from given force constants (20 atoms): 2 s on 4 vCPUs (AMD EPYC).", "Together these used 169 vCPU-hours."]}}